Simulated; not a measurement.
{"formula": "Ca4Al2Si2O11", "space_group": "C2", "property": "point defect", "of": {"defect": "Al on Ca's site", "site": ["Ca", "4c", 0.2382, 0.5061, 0.2215]}, "method": {"name": "r²SCAN supercell at one k-point, searched from several starting structures in PBEsol, relaxed in VASP, given its energies by single points in our DFT code, corrected for its size, and set against HSE06's band edges", "program": "VASP 6.6.1 for the supercells' structures, with our DFT code for their energies, our DFT code for the band edges and the permittivity, and pydefect 0.10.1 for the correction", "known_error": "This sort of defect wasn't checked systematically, but donors' levels deeper than 0.1 eV were 0.4 eV from measured ones on average, and anion vacancies' 0.6 eV; formation energies were 0.5 eV off for Schottky and Frenkel pairs, nearly all in halides, and a like calculation of neutral oxygen vacancies was 0.8 eV off. All those tests but the oxygen vacancies' had VASP's energies for the supercells, and not our DFT code's. The cells weren't relaxed again in our DFT code, which would usually change the energies only slightly. A capture's relaxation and emission peak are more sensitive to that."}, "notes": ["The remaining notes are on the crystal's structure and ground state.", "The gap in r²SCAN is typically 20 to 30% too narrow, by our tests."], "caution": "Some of these results are doubtful; see the notes after them.", "structure": {"cell": {"a": 9.146, "b": 5.206, "c": 9.125, "beta": 109.52}, "sites": [["Ca", "2a", 0, 0, 0], ["Ca", "2b", 0, 0.5685, 0.5], ["Ca", "4c", 0.2382, 0.5061, 0.2215], ["Al", "4c", 0.1277, 0.507, 0.8793], ["Si", "4c", 0.1095, 0.0157, 0.3389], ["O", "2a", 0, 0.5334, 0], ["O", "4c", 0.0163, 0.7931, 0.7535], ["O", "4c", 0.0203, 0.2893, 0.2812], ["O", "4c", 0.1662, 0.9541, 0.5193], ["O", "4c", 0.2249, 0.2251, 0.9906], ["O", "4c", 0.2483, 0.9957, 0.2622]], "relaxed_in": "r²SCAN", "starting_structure": "a calculated one from the Materials Cloud three-dimensional crystals database, as copied in the data set Massive Atomic Diversity"}, "values": {"host_band_gap_eV": 6.57, "stable_charges": [1, 0, -1], "transition_levels": [{"charges": "+1/0", "above_valence_band_eV": 5.2, "below_conduction_band_eV": 1.37}, {"charges": "0/-1", "above_valence_band_eV": 5.41, "below_conduction_band_eV": 1.16}], "formation_energy_with_fermi_level_at_valence_band_top_eV": {"+1": -1.39, "0": 3.81, "-1": 9.22}, "formation_energy_with_fermi_level_in_mid_gap_eV": 1.9, "growth_for_these_energies": {"favours_the_defect": "most", "chemical_potentials_from_elements_at_0_K_eV": {"Al": -0.92, "Ca": -1.82}, "in_equilibrium_with": ["the phases into which the crystal would decompose, in its place", "elemental Si", "solid Ca₂SiO₄ from the Materials Project", "solid Ca₂Al₂SiO₇ from the Materials Project", "solid Ca₃Al₂Si₃O₁₂ from the Materials Project"]}, "opposite_growth": {"chemical_potentials_from_elements_at_0_K_eV": {"Al": -6.64, "Ca": -5.61}, "in_equilibrium_with": ["the phases into which the crystal would decompose, in its place", "O₂ gas at 1000 K and 1 bar", "solid Ca₂SiO₄ from the Materials Project", "solid Ca₂Al₂SiO₇ from the Materials Project", "solid CaAl₂O₄ from the Materials Project"], "adds_to_formation_energy_eV": 1.93}, "unpaired_electrons": {"+1": 0, "0": 1, "-1": 0}, "capture_of_a_carrier": {"charge_before": 0, "captures": "hole", "zero_phonon_line_eV": 5.2, "relaxation_energy_eV": 1.95, "mean_phonon_energy_meV": 54, "huang_rhys_factor": null, "classical_barrier_to_nonradiative_capture_eV": 1.36, "emission_peak_if_radiative_eV": 3.25, "emission_width_at_300_K_eV": 0.87}}, "ground_state": {"method": "r²SCAN", "program": "our DFT code", "energy_above_hull_meV_per_atom": 34, "magnetic_order": "none"}, "notes_on_the_results": {"notes": ["Charges from +1 to −1 were calculated, in a supercell of 76 atoms whose images lie 10.4 Å apart. There, at one mean-value k-point, away from Γ, VASP relaxed 13 defect structures with PBEsol, and then, with r²SCAN, the best at each charge that the defect held. A relaxation stops, often at its first step in the second functional, once it is predicted to gain under 4 meV more in the first or 8 meV in the second, and that gain is counted. One that runs out of steps may have up to 50 meV left. The size correction (after Kumagai and Oba) uses a static permittivity of 11.6 to 19.1 by axis. Of three sites it is on the one that is lowest at a charge of +1, by 0.72 and 1.24 eV in PBEsol. Its other charges were started only there, and on another site its levels may differ.", "Aligned by the mean electrostatic potential, HSE06's valence-band top lies 0.82 eV below r²SCAN's, and its conduction-band bottom 0.19 eV above r²SCAN's, whose gap is 5.56 eV with the supercell's settings. Unless it is said below, a deep level stays put while those edges move, so its depth changes by that edge's shift.", "The formation energies and levels are from single points in our DFT code with r²SCAN, at the same k-point, on the structures that VASP relaxed: the perfect cell's and the defect's at charges of +1, 0 and −1. The elements' energies are our DFT code's too, as the chemical potentials are. The structures, the spins, the orbitals that decide which states count and the relaxation that follows a capture are VASP's. So are r²SCAN's own gap and band edges above, and the energy by which the perfect crystal traps a carrier, which therefore compares only roughly with the energies here.", "At a charge of +1, it has 6 O at 1.88 to 2.50 Å, where Ca had 8 O at 2.25 to 2.68 Å (of which 2 O are now 2.87 to 3.32 Å away), and lies 0.4 Å off the site, and 2 O atoms have moved 0.6 to 0.7 Å towards the defect's site. At a charge of 0, with one unpaired electron and 54% of the atoms' spin on one Al, it has 5 O at 1.86 to 2.60 Å, where Ca had 8 O at 2.25 to 2.68 Å (of which 3 O are now 2.84 to 3.09 Å away), and lies 0.6 Å off the site. At a charge of −1, it has 4 O at 1.84 to 2.64 Å, where Ca had 8 O at 2.25 to 2.68 Å (of which 4 O are now 2.93 to 3.01 Å away), and lies 0.5 Å off the site.", "These energies put the crystal 34 meV per atom above its competing phases of other formulas, so it is taken as level with them, which narrows the chemical potentials' range or fixes them.", "At a charge of 0 the defect can capture a hole from the valence-band top, which frees 5.20 eV. The atoms then move, by 8.8 amu^½ Å in mass-weighted distance, and give 1.95 eV to phonons, so the emission peaks at 3.25 eV. Of that relaxation, 0.57 eV is the correction for the cell's size, mostly for the ions' polarisation beyond it. The motion and its forces are only those within the cell. By the forces that set off that motion, the phonons' mean energy is 54 meV, and so the Huang–Rhys factor is 36. That makes the band 0.77 eV wide at half its height in the cold, and 0.87 eV at 300 K. The two states' parabolas cross 1.4 eV up, which is the classical barrier to capture without light. Any error in HSE06's gap passes into these energies. Stiff modes rule the phonons' mean energy, and far softer ones the atoms' motion, so that Huang–Rhys factor can't be trusted. The hole is taken from its band's edge, though by this method it first traps itself in this crystal, by 0.83 eV, which would lower the zero-phonon line by as much. In our tests in GaN, this method's emission peaks were 0.15 to 0.9 eV too low.", "O₂ is taken as no richer than at 1000 K and 1 bar, and all else is at 0 K. With the Fermi level less than 1.39 eV above the valence-band top its energy is below zero, so it would form until it had pushed the Fermi level back.", "The charge 0 is stable by only 0.10 eV, which is within this method's error, so it may not be stable at all. Only the nearest neighbours are listed, so longer bonds may be left out. HSE06 often makes so wide a gap too narrow, by a few tenths of an eV or, in the widest, by over 2 eV, so levels may lie further from one edge or both than is given, and one just inside the true gap may be missed. The edges' error also passes into the formation energies of charged states, and of those with a shallow or localised carrier."]}, "run_times": {"this_property": ["Our DFT code, r²SCAN single point (19 atoms, 64 k-points): 16 s on 4 vCPUs (AMD EPYC).", "Our DFT code, HSE06 single point with band energies (19 atoms, 24 k-points, bands at 1 k-point): 52 s on 16 vCPUs (AMD EPYC).", "Our DFT code, r²SCAN single point with band energies (19 atoms, 98 k-points, bands at 4 k-points): 20 s on 4 vCPUs (AMD EPYC).", "Our DFT code, r²SCAN DFPT Γ-point phonons, permittivity and Born charges with their ground state (19 atoms, 64 k-points, further k-points of its own for the field's response): 36 s on 16 vCPUs (AMD EPYC).", "pydefect, finite-size charge corrections, 14 runs: 2 to 5 s each on 4 vCPUs (Intel Xeon), summing to 46 s.", "Our DFT code, r²SCAN single point, 4 runs (76 atoms, 1 k-point): from 20 s (charged cell) to 39 s (spin-polarised) on 4 vCPUs (Intel Xeon), summing to 1.7 min.", "Its runs, timed or not, include those on the perfect crystal, and any on an element, but not those behind its hull of competing phases."]}}